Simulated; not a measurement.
{"formula": "NbNi4Cu", "space_group": "F-43m", "property": "plasma frequency and Fermi velocity", "method": {"name": "r²SCAN", "program": "The DFT code and BoltzTraP2 26.3.1", "known_error": "In our tests on 28 metals, its plasma frequencies missed the measured ones by 13% in the median and were mostly too high, most of all in the magnets Fe and FeSn, at 1.7 and 2.6 times the measured."}, "notes": ["BoltzTraP2 interpolated the bands from 256 irreducible k-points. The sums over the Fermi surface are at 300 K, without spin–orbit coupling. The plasma frequency is Drude's, unscreened. All electrons are taken to have one mean free path λ, which isn't calculated. Correlations that make electrons heavier are left out."], "values": {"plasma_frequency_eV": 2.39, "rms_fermi_velocity_1e5_m_per_s": 2.39, "resistivity_times_mean_free_path_1e-16_ohm_m2": 22.0}, "structure": {"cell": {"a": 6.566}, "sites": [["Nb", "4a", 0, 0, 0], ["Ni", "16e", 0.6245, 0.6245, 0.6245], ["Cu", "4c", 0.25, 0.25, 0.25]], "relaxed_in": "r²SCAN", "starting_structure": "a calculated one from the Alexandria database"}, "ground_state": {"method": "r²SCAN", "program": "dft", "energy_above_hull_meV_per_atom": 21, "magnetic_order": "none"}, "notes_on_the_results": {"notes": ["On their own k-mesh, these sums have 0.45 states per eV and atom at the Fermi level."]}, "run_times": {"this_property": ["r²SCAN single point with band energies, 5 runs (6 atoms, 9×9×9 k-mesh): from 8 s (bands at 45 k-points) to 35 s (bands at 320 k-points) on 4 vCPUs (AMD EPYC), summing to 97 s.", "BoltzTraP2, band interpolation and Boltzmann transport, 3 runs (6 atoms, 5 bands): from 6 s (45 irreducible k-points) to 8 s (256 irreducible k-points) on 4 vCPUs (AMD EPYC), summing to 20 s.", "Together these used 7.8 vCPU-minutes."]}}